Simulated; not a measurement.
{"formula": "Zr2MnAl", "space_group": "P4/mmm", "property": "optical response and colour of a metal", "method": {"name": "r²SCAN", "program": "dft", "known_error": "In our tests on 21 metals, its reflectance near 633 nm missed the measured one by 4 percentage points in the median, but by 19 to 28 in copper, TiN and AuAl₂, and in an earlier test by 38 in VN."}, "notes": ["The spectrum is that of independent particles, without local fields or spin–orbit coupling. The free electrons' damping isn't calculated, but taken as 0.1 eV. The transitions between bands are smeared by 0.1 eV, and their lifetimes, which would smooth peaks and dips, are left out.", "A reflectance is a flat surface's at normal incidence, and the colour is that of its mirror reflection in daylight. They and ε are means over polarisations. The film is free-standing and has that mean ε, and the sunlight is AM1.5G. The sphere is far smaller than the wavelength, and a value for a range is a mean over photon energy.", "These are the figures of the magnetic order that is given, and can change much with that order. The plasma energy and colour can be far off if the moments are false.", "The lowest plasmon is taken as the first energy at which ε₁ rises through zero with an ε₂ under 2, or under 5 if that zero is sharp. The strongest peak of energy loss can lie far higher. Over 8 eV ε₁ often grazes zero, so the plasmon can be many eV wide, and another zero could have counted. Its energy hasn't been tested against measurement.", "The remaining notes are on the crystal's structure and ground state.", "r²SCAN can give a metal moments that are too large, or that the real one lacks, and can choose the wrong order."], "caution": "The crystal's structure or ground state is in some doubt; see the notes after the results.", "values": {"unscreened_plasma_energy_of_free_electrons_eV": 2.98, "least_unscreened_plasma_energy_over_polarisations_eV": 1.93, "polarisation_of_plasmon_and_onset": "across c", "lowest_plasmon_eV": 15.75, "interband_onset_eV": null, "reflectance_percent": {"450 nm": 49, "550 nm": 51, "633 nm": 63, "650 nm": 65}, "permittivity_at_633_nm": {"ε1": -8.8, "ε2": 20}, "interband_ε2": {"0.5 eV": 47, "0.75 eV": 49, "1 eV": 49, "1.25 eV": 54, "1.5 eV": 34, "2 eV": 18, "3 eV": 14, "5 eV": 7.9}, "plasmonic_quality_−ε1/ε2_at_633_nm": 0.45, "colour_CIELAB": {"L*": 78, "a*": 5, "b*": 5, "C*": 7}, "sunlight_absorbed_by_an_opaque_piece_percent": 39, "daylight_through_a_10_nm_film_percent": 27, "width_of_hyperbolic_range_eV": 0.0, "absorption_of_a_small_sphere_in_water_um2_per_um3": {"400 to 700 nm": 16, "700 to 1350 nm": 3.6}, "mean_interband_ε2_from_800_to_2500_nm": 48}, "structure": {"cell": {"a": 3.085, "c": 8.046}, "sites": [["Zr", "2g", 0, 0, 0.2475], ["Mn", "1c", 0.5, 0.5, 0], ["Al", "1d", 0.5, 0.5, 0.5]], "relaxed_in": "r²SCAN", "starting_structure": "a calculated one from the Alexandria database"}, "ground_state": {"method": "r²SCAN", "program": "dft", "energy_above_hull_meV_per_atom": 103, "magnetic_order": "antiferromagnetic"}, "notes_on_the_results": {"notes": ["The free electrons' plasma energy is 2.98 eV (3.4 across c and 1.9 along c). The plasmon is given for light polarised across c, where the crystal conducts best. That polarisation's ε₁ first rises through zero at 0.43 eV, but with an ε₂ of 50 that is too damped to count as a plasmon. The lowest zero that is sharp, or has little loss, is the plasmon at 15.75 eV.", "Up to 8 eV, the mean ε₂ of the transitions between bands has a local peak of 54 at 1.2 eV. For light polarised across c, the ε₂ of the transitions between bands is already over 1 at 0.3 eV, the lowest energy that is looked at, so no onset is given. A clear window, in which it stays under 1 just above the plasmon, is looked for only where the plasmon lies under 5 eV.", "The absorption of a small sphere of it in water has no strong, clear peak between 0.5 and 5 eV, but rises to 65 μm² per μm³ by 5 eV. The sphere's plasmon needs ε₁ near −3.5 and a small ε₂.", "From 2.77 eV to 3.21 eV, ε₁ is negative for one polarisation and positive for another, and that is the widest of several such stretches. But to count as hyperbolic it has to be larger in size than ε₂ in both, and no such range is 0.05 eV wide. Within that stretch it comes nearest at 2.88 eV, where ε is 0.66 + 15i across c and −1.2 + 11i along c.", "The remaining notes are on the crystal's structure and ground state.", "The crystal's relaxation moved far from the starting structure."]}, "run_times": {"this_property": ["r²SCAN single point with independent-particle optics (8 atoms, 576 k-points, 288-point k-mesh for the optics, 118 bands, k·p interpolation between the k-points, spin-polarised): 3.8 min on 4 vCPUs (Intel Xeon)."]}}